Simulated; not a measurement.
{"material": "amorphous Ni₈₀B₁₈Si₂", "nominal_atomic_percent": {"B": 18.0, "Ni": 80.0, "Si": 2.0}, "how_its_cells_were_made": "The learned potential PET-MAD-S 1.6 cooled 6 melts of about 100 atoms (starting temperature 2300 to 2500 K) at 63 to 69 K/ps, with its pressure corrected to DFT's, to 45% of their starting temperature, and then to 300 K in a few ps. VASP, in r²SCAN at one k-point, with collinear spin from a ferromagnetic start, then relaxed each glass's atoms and volume at 0 K. So fast a quench leaves more disorder than a real glass has, and the composition may really crystallise or unmix.", "cell": "Number 6 of 6. One cell's values scatter about the glass's.", "atoms_in_the_cell": {"B": 18, "Ni": 80, "Si": 2}, "structure": {"method": "A learned potential's quench, relaxed in r²SCAN by VASP.", "cubic_cell_side_angstrom": 9.913, "positions_angstrom": {"B": [[0.13, 7.21, 8.19], [4.71, 2.71, 8.62], [1.13, 3.73, 2.76], [4.54, 6.03, 5.31], [0.67, 8.06, 2.31], [8.06, 2.56, 2.91], [3.74, 8.89, 4.85], [2.59, 8.54, 9.87], [1.63, 2.29, 8.83], [1.42, 6.57, 4.96], [9.01, 9.62, 0.59], [9.57, 4.39, 6.28], [6.58, 0.72, 8.73], [3.46, 4.94, 0.32], [6.47, 3.6, 5.31], [7.6, 7.26, 4.94], [9.45, 0.11, 6.31], [6.33, 7.02, 7.42]], "Ni": [[1.93, 8.24, 8.05], [6.67, 5.6, 5.78], [5.36, 0.13, 4.81], [8.23, 3.97, 0.09], [0.75, 0.8, 9.88], [7.77, 9.1, 5.8], [7.07, 5.77, 1.01], [5.55, 7.82, 5.69], [1.92, 8.3, 3.92], [1.04, 4.41, 4.74], [7.85, 0.59, 2.17], [2.01, 2.21, 5.43], [0.19, 2.29, 3.65], [8.31, 3.77, 4.61], [9.55, 5.98, 0.91], [8.17, 1.26, 9.73], [2.25, 4.95, 1.8], [2.57, 9.73, 1.59], [6.74, 8.91, 7.82], [1.4, 6.08, 9.34], [4.32, 2.22, 5.33], [1.22, 5.97, 6.87], [9.34, 8.32, 4.02], [2.98, 0.41, 8.98], [3.05, 7.36, 5.93], [9.21, 4.33, 2.48], [8.05, 6.32, 3.21], [5.86, 7.15, 9.36], [3.15, 6.03, 3.8], [3.55, 6.78, 9.33], [5.52, 0.2, 2.25], [2.93, 3.31, 3.57], [7.84, 3.68, 6.93], [4.23, 8.29, 3.06], [8.28, 0.95, 4.41], [9.36, 5.18, 8.25], [3.05, 0.01, 6.33], [9.29, 6.06, 5.2], [5.23, 3.77, 6.97], [9.38, 2.31, 1.39], [3.09, 0.67, 3.85], [6.61, 2.57, 1.28], [8.27, 7.28, 9.37], [1.79, 2.07, 1.82], [5.71, 6.45, 3.65], [5.08, 1.16, 0.01], [8.09, 1.07, 7.4], [6.15, 2.17, 3.61], [6.93, 9.25, 0.26], [6.79, 4.34, 2.84], [6.62, 1.8, 5.91], [3.07, 4.6, 8.33], [4.66, 6.07, 7.31], [9.34, 9.14, 8.26], [6.65, 2.71, 8.65], [1.24, 3.63, 7.24], [4.56, 6.24, 1.51], [4.59, 3.95, 1.97], [0.94, 3.81, 0.13], [6.97, 5.36, 8.31], [0.79, 0.32, 4.85], [8.57, 8.1, 1.75], [9.5, 2.63, 8.51], [0.29, 0.08, 2.38], [0.68, 6.27, 3.12], [5.26, 4.46, 9.6], [5.08, 0.92, 7.45], [8.27, 7.1, 7.0], [0.5, 8.21, 6.17], [1.07, 0.87, 7.4], [6.95, 8.67, 3.64], [4.47, 8.73, 0.52], [9.6, 2.28, 5.99], [3.14, 4.6, 5.89], [4.95, 4.33, 4.36], [3.25, 2.84, 0.09], [4.37, 8.51, 7.86], [0.59, 8.26, 0.27], [2.4, 7.32, 1.6], [3.17, 2.33, 7.48]], "Si": [[6.21, 7.75, 1.77], [4.05, 1.8, 2.08]]}}, "density": {"method": "The volume that VASP's r²SCAN gave after the learned potential's quench.", "known_error": "Against 31 measured amorphous metals it was 3% high on average, and its root-mean-square error in a change was 9%.", "g_per_cm3": 8.43}}